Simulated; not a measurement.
{"formula": "BaCeUS6", "space_group": "P-31c", "property": "electric field gradients and quadrupole couplings", "method": {"name": "r²SCAN+rVV10", "program": "dft", "known_error": "In our tests on 74 crystals, 83 quadrupole couplings of various elements lay typically 10% from the measured ones, and within 25% four times in five, though small ones can be far off."}, "notes": ["The gradients are for atoms at rest. Vzz is the tensor's principal value of largest size. A coupling is the size of eQVzz/h, for the isotope's tabulated quadrupole moment Q (Stone, IAEA, INDC(NDS)-0833, 2021). The gradients are calculated with harder PAW data than usual, which can change the gradients at elements other than U by about a tenth.", "Spin–orbit coupling is left out, which can move the gradients at and beside Ce and U. In our tests it moved some heavy elements' by next to nothing, and Bi's in Bi₂Se₃ by over half.", "The remaining notes are on the crystal's structure and ground state.", "r²SCAN leaves the 4f electron of trivalent Ce at the Fermi level, which can make an insulator a metal. A partly filled 4f shell has several states in r²SCAN, and a calculation can end in one that is up to 0.1 eV per atom above the lowest.", "The gap in r²SCAN+rVV10 is typically 20 to 30% too narrow, by our tests.", "With spin–orbit coupling a gap in r²SCAN+rVV10 is usually too narrow, so it needn't be nearer the real one than the gap without."], "caution": "Some of these results are doubtful; see the notes after them.", "structure": {"cell": {"a": 6.998, "c": 12.569}, "sites": [["Ba", "2b", 0, 0, 0], ["Ce", "2c", "1/3", "2/3", 0.25], ["U", "2d", "2/3", "1/3", 0.25], ["S", "12i", 0.0176, 0.3903, 0.6341]], "relaxed_in": "r²SCAN+rVV10", "starting_structure": "a calculated one from the Alexandria database"}, "values": {"sites": {"Ba": {"Vzz_1e21_V_per_m2": 2.17, "asymmetry": 0.0, "isotope": "137Ba", "quadrupole_coupling_size_MHz": 12.4, "highest_NQR_line_MHz": 6.18}, "Ce": {"Vzz_1e21_V_per_m2": 3.47, "asymmetry": 0.0}, "U": {"Vzz_1e21_V_per_m2": 1.09, "asymmetry": 0.0, "Vzz_axis": "along c"}, "S": {"Vzz_1e21_V_per_m2": 0.83, "asymmetry": 0.9, "isotope": "33S", "quadrupole_coupling_size_MHz": 1.4, "highest_NQR_line_MHz": 0.789}}}, "ground_state": {"method": "r²SCAN+rVV10", "program": "dft", "energy_above_hull_meV_per_atom": 139, "magnetic_order": "none"}, "notes_on_the_results": {"notes": ["Where the asymmetry is near 1, Vzz's sign and axis say little.", "The remaining notes are on the crystal's structure and ground state.", "Its Ce comes out tetravalent, with no moment, which is doubtful in a compound without N, O, F or Cl: in our tests Ce was trivalent in all 30 such compounds that had a gap and a measured structure, though most of their formulas ask for that. So the real crystal, if it exists, may have moments on Ce, and then a narrower gap or none, whatever the method's usual error."]}, "run_times": {"this_property": ["r²SCAN+rVV10 single point with electric field gradients (18 atoms, 75 k-points, 800 eV cutoff): 1.9 min on 16 vCPUs (Intel Xeon)."]}}